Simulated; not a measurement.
{"formula": "SrRhCu2", "space_group": "R-3m", "property": "plasma frequency and Fermi velocity", "method": {"name": "r²SCAN", "program": "The DFT code and BoltzTraP2 26.3.1", "known_error": "In our tests on 28 metals, its plasma frequencies missed the measured ones by 13% in the median and were mostly too high, most of all in the magnets Fe and FeSn, at 1.7 and 2.6 times the measured."}, "notes": ["BoltzTraP2 interpolated the bands from 786 irreducible k-points. The sums over the Fermi surface are at 300 K, without spin–orbit coupling. The plasma frequency is Drude's, unscreened. All electrons are taken to have one mean free path λ, which isn't calculated. Correlations that make electrons heavier are left out."], "structure": {"cell": {"a": 4.245, "c": 15.38}, "sites": [["Sr", "3a", 0, 0, 0], ["Rh", "3b", 0, 0, 0.5], ["Cu", "6c", 0, 0, 0.19]], "relaxed_in": "r²SCAN", "starting_structure": "a calculated one from the Alexandria database"}, "values": {"plasma_frequency_eV": 4.37, "rms_fermi_velocity_1e5_m_per_s": 5.28, "resistivity_times_mean_free_path_1e-16_ohm_m2": 14.5, "lowest_plasma_frequency_eV": 2.87, "highest_plasma_frequency_eV": 4.95, "resistivity_times_mean_free_path_along_best_axis_1e-16_ohm_m2": 11.0, "resistivity_times_mean_free_path_along_worst_axis_1e-16_ohm_m2": 39.8}, "ground_state": {"method": "r²SCAN", "program": "dft", "energy_above_hull_meV_per_atom": 40, "magnetic_order": "none"}, "notes_on_the_results": {"notes": ["The plasma frequency is 4.95 eV in the ab plane and 2.87 along c, with a root mean square of 4.37. On their own k-mesh, these sums have 0.52 states per eV and atom at the Fermi level.", "The resistivity times λ is 11.0 × 10⁻¹⁶ Ω m² in the ab plane and 39.8 along c, with a harmonic mean of 14.5."]}, "run_times": {"this_property": ["r²SCAN single point with band energies, 4 runs (4 atoms, 675 k-points): from 11 s (bands at 133 k-points) to 18 s (bands at 320 k-points) on 4 vCPUs (AMD EPYC), summing to 61 s.", "r²SCAN single point with band energies (4 atoms, 675 k-points, bands at 786 k-points): 7 s on 16 vCPUs (AMD EPYC).", "BoltzTraP2, band interpolation and Boltzmann transport, 3 runs (4 atoms, 3 bands): from 5 s (133 irreducible k-points) to 8 s (786 irreducible k-points) on 4 vCPUs (AMD EPYC), summing to 19 s.", "Together these used 7.2 vCPU-minutes."]}}